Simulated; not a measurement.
{"formula": "In4P6N12S", "space_group": "Cm", "property": "dielectric response", "method": {"name": "r²SCAN perturbation theory, at 0 K", "program": "dft", "known_error": "In our tests against measurements, in r²SCAN, electronic permittivities of main-group and closed-shell compounds were typically 4% too high (65 crystals), and static ones under 20 were 4% off (85, mostly measured at room temperature)."}, "notes": ["In our tests on crystals that have gaps under 1.5 eV and no Pb or Bi, the electronic permittivity was up to 40% off.", "The indices and the reflectance, at normal incidence, hold well below the gap and above the vibrations, and the polarisability is by Clausius and Mossotti's relation. A single permittivity is a mean over directions, and the single index and the reflectance follow from the mean electronic permittivity. The principal indices are listed lowest first, and the birefringence is their spread.", "Tensors have x along a and y in the plane of a and b, and a Born tensor is that of the atom at its site's listed position, with a row for each direction of the field. An element's sites are numbered in the structure's order.", "The listed frequencies are harmonic, at Γ and transverse, with each degenerate set given once. Stability away from Γ wasn't calculated.", "The static permittivity is for a cell that keeps its shape, so it leaves out any part from a piezoelectric strain."], "caution": "Some of these results are doubtful; see the notes after them.", "values": {"static_permittivity": 14.2, "electronic_permittivity": 5.52, "ionic_permittivity": 8.65, "refractive_index": 2.35, "principal_refractive_indices": [2.314, 2.33, 2.404], "birefringence": 0.09, "reflectance_below_the_gap": 0.162, "electronic_polarisability_Å3_per_formula_unit": 44.6, "static_permittivity_tensor": [[14.3, 0, -0.6], [0, 11.6, 0], [-0.6, 0, 16.6]], "electronic_permittivity_tensor": [[5.43, 0, 0.01], [0, 5.35, 0], [0.01, 0, 5.78]], "born_charges_e": [{"site": "In1", "mean": 2.31, "tensor": [[3.25, 0, -0.17], [0, 1.7, 0], [-0.52, 0, 1.98]]}, {"site": "In2", "mean": 2.18, "tensor": [[1.66, 0, 0.02], [0, 1.55, 0], [0.35, 0, 3.33]]}, {"site": "In3", "mean": 3.26, "tensor": [[3.14, 0.14, 0], [0.03, 3.52, -0.16], [-0.09, 0.02, 3.11]]}, {"site": "P1", "mean": 4.15, "tensor": [[4.08, -0.27, 0.06], [-0.05, 4.29, -0.34], [0.76, -0.15, 4.07]]}, {"site": "P2", "mean": 4.24, "tensor": [[4.29, -0.04, -0.17], [-0.31, 4.31, -0.05], [-0.28, -0.37, 4.12]]}, {"site": "P3", "mean": 4.05, "tensor": [[4.4, -0.17, -0.03], [0.45, 3.99, -0.5], [-0.09, 0.16, 3.75]]}, {"site": "N1", "mean": -3.05, "tensor": [[-3.12, 0, 0.14], [0, -4.25, 0], [0.61, 0, -1.79]]}, {"site": "N2", "mean": -2.79, "tensor": [[-2.71, 0, 0.08], [0, -4.03, 0], [-0.27, 0, -1.65]]}, {"site": "N3", "mean": -2.8, "tensor": [[-2.64, 0.01, 0.1], [-0.05, -1.86, 0.1], [-0.02, -0.07, -3.91]]}, {"site": "N4", "mean": -2.8, "tensor": [[-2.95, 0.7, -0.53], [0.84, -2.74, 0.09], [-0.7, 0.17, -2.71]]}, {"site": "N5", "mean": -2.95, "tensor": [[-2.96, 0.83, -0.83], [0.74, -2.69, 0.19], [-1.0, -0.25, -3.2]]}, {"site": "N6", "mean": -2.97, "tensor": [[-2.89, -0.79, 0.68], [-0.86, -2.96, 0.12], [0.67, -0.23, -3.07]]}, {"site": "N7", "mean": -2.75, "tensor": [[-2.93, 0.84, 0.69], [0.82, -2.61, -0.04], [0.63, -0.07, -2.72]]}, {"site": "S", "mean": -1.46, "tensor": [[-2.16, 0, 0], [0, -1.49, 0], [0.07, 0, -0.73]]}], "infrared_active_frequencies_cm-1": [60, 75, 78, 80, 94, 95, 100, 109, 116, 142, 153, 153, 204, 214, 218, 230, 247, 257, 270, 286, 293, 338, 352, 355, 369, 379, 384, 393, 402, 422, 430, 475, 483, 487, 499, 508, 517, 533, 556, 566, 602, 608, 643, 644, 656, 660, 668, 695, 750, 755, 777, 793, 822, 828, 926, 949, 985, 989, 1020, 1042, 1080, 1136, 1156, 1180, 1200, 1259], "permittivity_that_each_adds": [0.48, 0.01, 0.36, 0.01, 0.35, 0.53, 0.02, 0.36, 0.21, 1.13, 0.58, 1.14, 0.01, 0.04, 0.02, 0.1, 0.0, 0.01, 0.0, 0.05, 0.0, 0.0, 0.01, 0.01, 0.06, 0.0, 0.01, 0.01, 0.01, 0.05, 0.01, 0.23, 0.13, 0.05, 0.25, 0.17, 0.18, 0.32, 0.12, 0.0, 0.0, 0.0, 0.03, 0.0, 0.04, 0.02, 0.05, 0.01, 0.05, 0.18, 0.18, 0.02, 0.07, 0.13, 0.01, 0.18, 0.22, 0.11, 0.07, 0.0, 0.12, 0.03, 0.0, 0.04, 0.04, 0.01], "other_optical_frequencies_cm-1": [], "highest_polar_longitudinal_frequency_cm-1": 1265}, "structure": {"cell": {"a": 8.761, "b": 11.807, "c": 7.432, "beta": 126.12}, "sites": [["In", "2a", 0, 0, 0], ["In", "2a", 0.2302, 0, 0.534], ["In", "4b", 0.2799, 0.3238, 0.2581], ["P", "4b", 0.0848, 0.3749, 0.4992], ["P", "4b", 0.3357, 0.1283, -0.0034], ["P", "4b", 0.4539, 0.2558, 0.7496], ["N", "2a", 0.2679, 0, 0.9666], ["N", "2a", 0.5191, 0, 0.5138], ["N", "4b", 0.0229, 0.337, 0.249], ["N", "4b", 0.1683, 0.211, 0.9675], ["N", "4b", 0.3134, 0.3643, 0.6621], ["N", "4b", 0.379, 0.1533, 0.8181], ["N", "4b", 0.4609, 0.2173, 0.5388], ["S", "2a", 0.7154, 0, 0.0677]], "relaxed_in": "r²SCAN", "starting_structure": "a guess, made by putting other elements into another crystal's structure, and relaxing or resizing it with learned potentials"}, "ground_state": {"method": "r²SCAN", "program": "dft", "energy_above_hull_meV_per_atom": 80, "magnetic_order": "none"}, "notes_on_the_results": {"notes": ["The k-mesh may be coarse for the vibrations. It wasn't refined further, since a small error in their forces would change the static permittivity by under 4%.", "The least direct gap is only 1.23 eV in r²SCAN, whose gaps are usually too narrow, so the electronic permittivity and the figures that grow with it may be too large. In our tests r²SCAN's ε∞ was 7% above measurement in GaAs, but 29% in Cu₂O, whose band edge has d states.", "Of the 8.65 that the ions add to the mean permittivity, 1.14 comes from the vibration at 153 cm⁻¹ (kinetic energy 39% In, 29% N, 16% P and 16% S) and 1.13 from that at 142 cm⁻¹ (38% In, 35% N and 24% P). The lowest vibration that adds 0.1 or more is at 60 cm⁻¹ (90% In), and adds 0.48. The polar vibrations' mean frequency, weighted by what each adds and taken over inverse squares, is 133 cm⁻¹.", "The lowest optical vibration's kinetic energy is 90% In, and the highest one's 87% N and 13% P.", "The remaining notes are on the crystal's structure and ground state.", "At its size, the gap in r²SCAN is typically 20 to 40% too narrow, by our tests, and can be under half the real one."]}, "run_times": {"this_property": ["r²SCAN DFPT Γ-point phonons, permittivity and Born charges with their ground state (23 atoms, 72 k-points, further k-points of its own for the field's response): 84 s on 16 vCPUs (AMD EPYC)."]}}